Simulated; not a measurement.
{"material": "amorphous Ge₃₉Sb₂₈Se₂₀Te₁₃", "family": "infrared chalcogenide glasses", "design": {"base": "Ge", "second": "Sb", "second_percent": 28, "third": "Se", "third_percent": 20, "fourth": "Te", "fourth_percent": 13}, "nominal_atomic_percent": {"Ge": 39.0, "Sb": 28.0, "Se": 20.0, "Te": 13.0}, "method": "One cell of this glass, which learned potentials quenched from the melt and DFT then relaxed. One cell's values scatter about the glass's. The melts were cooled under a load, which was chosen to bring six trial glasses near their measured densities. So fast a quench leaves more disorder than a real glass has, and the composition may really crystallise or unmix. VASP then calculated the cells in r²SCAN+rVV10 at one k-point, without spin. A cell counts as relaxed if no force is over 0.15 eV/Å. A learned potential proposes how the ions follow a strain or a field, and directions in which it slides are pinned. That can leave one cell's modulus a fifth too high. The moduli are Voigt's averages, an upper bound. Neighbours are counted within 0.4 Å of the sum of their covalent radii but not across four-membered rings, and their means are over the atoms. The mean bond length averages each kind of bond's median. The formation energy is from the elements' crystals and molecules, whose runs had their own cutoff and k-meshes, with no correction. The electrons' responses are plain r²SCAN's. The spectrum is of independent electrons on a finer mesh, with the empty bands raised by HSE06's shift. Tauc's line is fitted where α is 100,000 to 400,000 per cm. The index is at 1550 nm, from that spectrum alone. The index leaves out the defects' absorption, below the Tauc gap or under 0.25 eV in r²SCAN. A nearly gapless cell's index can be a fifth from the others'.", "check_against_measurements": {"summary": "Against measurements on chalcogenide films and glasses, this method's mean error, and its root-mean-square error in a change, were: density 3% low and 4% (32 cases, and 1 with no value); Young's modulus 14% low and 20% (32 cases); index 7% high and 11% (18 cases); dielectric constant κ 4% high and 24% (8 cases, and 2 with no value); Tauc gap 22% low and 29% (27 cases). Over amorphous materials of all sorts, they were 1% high and 2% for 50 bond lengths, and 1% high and 13% for 53 coordination numbers. Between like materials the Tauc gap did no better than predicting no change. There were too few cases to judge dielectric constant κ. No formation energy or thermal conductivity was compared.", "properties": {"density": {"bar": "met", "least_change_taken_as_resolved": "10%"}, "Young's modulus": {"bar": "missed, with an error in a change of 20%, against a bar of 13% and 44% for predicting no change", "least_change_taken_as_resolved": "22%"}, "refractive index": {"bar": "missed, with an error in a change of 11%, against a bar of 3.5% and 22% for predicting no change", "least_change_taken_as_resolved": "13%"}, "mean bond length": {"bar": "missed, with an error in a change of 2.7% among films, against a bar of 2% and 22% for predicting no change", "least_change_taken_as_resolved": "4%"}, "mean coordination number": {"bar": "missed, with an error in a change of 13% (15% among films), against a bar of 10% and 69% for predicting no change", "least_change_taken_as_resolved": "17%"}}, "failed": {"Tauc gap, between like materials": "an error in a change of 29%, against a bar of 9% and 24% for predicting no change"}}, "atoms_in_the_cell": {"Ge": 39, "Sb": 28, "Se": 20, "Te": 13}, "density_g_per_cm3": 5.253, "youngs_modulus_gpa": 29.479, "mean_coordination": 3.08, "mean_bond_length_angstrom": 2.611, "formation_energy_ev_per_atom": 0.008, "bulk_modulus_gpa": 21.207, "shear_modulus_gpa": 11.621, "failures": [], "structure_from_the_learned_potential": {"cubic_cell_side_angstrom": 14.431, "positions_angstrom": {"Ge": [[14.376, 8.658, 11.176], [1.443, 8.825, 13.175], [2.647, 5.82, 11.175], [1.567, 10.586, 6.728], [11.456, 8.681, 5.482], [4.832, 13.678, 2.564], [11.043, 2.472, 10.597], [8.006, 10.309, 4.491], [8.608, 2.913, 13.353], [7.543, 2.068, 0.968], [7.207, 6.972, 14.255], [11.839, 9.212, 11.464], [1.342, 9.054, 2.435], [8.052, 5.265, 12.721], [12.858, 3.223, 1.937], [13.396, 3.092, 5.321], [0.556, 12.511, 9.733], [3.345, 6.033, 0.829], [12.306, 8.828, 1.733], [4.382, 10.697, 4.277], [3.304, 7.655, 2.652], [10.538, 0.208, 1.576], [1.433, 11.377, 1.537], [5.477, 8.284, 13.067], [14.162, 1.097, 2.423], [10.722, 2.395, 2.737], [0.994, 13.938, 7.691], [8.648, 8.239, 1.365], [13.698, 12.284, 0.529], [9.316, 9.519, 6.356], [7.483, 2.004, 4.437], [12.166, 11.272, 8.134], [5.036, 3.084, 12.082], [5.109, 9.227, 2.447], [12.77, 10.169, 3.93], [7.906, 1.168, 11.679], [9.601, 6.321, 11.149], [3.284, 7.18, 13.11], [11.004, 2.524, 13.095]], "Sb": [[14.046, 14.145, 12.926], [8.485, 3.825, 2.788], [5.416, 10.507, 0.119], [10.884, 6.208, 4.602], [8.93, 8.582, 9.825], [12.593, 13.352, 2.725], [1.607, 4.019, 0.871], [3.922, 14.271, 0.047], [4.961, 2.513, 0.324], [13.625, 5.176, 3.631], [7.97, 13.896, 1.735], [2.73, 11.166, 13.673], [7.177, 8.006, 3.533], [5.29, 4.832, 7.956], [11.883, 10.429, 14.106], [10.752, 6.665, 1.741], [2.52, 12.582, 3.742], [1.064, 1.546, 4.672], [8.051, 11.995, 11.052], [12.84, 4.212, 7.656], [1.376, 1.075, 0.348], [2.148, 4.0, 3.637], [4.941, 0.986, 6.666], [3.12, 6.828, 5.213], [9.112, 10.807, 0.638], [3.69, 7.048, 9.003], [0.028, 5.993, 10.697], [5.971, 8.486, 10.444]], "Se": [[8.301, 7.649, 7.443], [7.27, 13.647, 12.969], [12.828, 3.754, 14.015], [5.438, 5.675, 5.5], [11.386, 1.798, 4.957], [9.82, 11.284, 3.287], [8.522, 14.337, 4.248], [1.741, 13.502, 11.543], [5.907, 1.57, 10.427], [2.763, 3.442, 11.497], [11.457, 6.952, 12.489], [11.063, 0.213, 13.655], [12.651, 12.188, 10.305], [6.288, 11.878, 5.1], [2.991, 12.592, 7.209], [6.052, 5.169, 11.431], [0.31, 8.739, 4.521], [8.52, 9.897, 12.484], [9.63, 0.574, 10.13], [3.893, 9.243, 6.175]], "Te": [[0.745, 5.848, 7.964], [9.619, 11.681, 7.785], [12.658, 8.704, 7.856], [0.01, 7.558, 0.709], [7.427, 2.351, 6.989], [5.496, 11.204, 10.069], [5.806, 5.412, 1.408], [4.852, 1.734, 3.804], [13.531, 12.534, 6.301], [3.175, 2.948, 7.585], [9.786, 4.42, 9.387], [13.303, 2.029, 9.378], [1.649, 10.047, 9.654]]}}, "structure_relaxed_by_dft": {"cubic_cell_side_angstrom": 14.417, "positions_angstrom": {"Ge": [[14.322, 8.661, 11.16], [1.397, 8.813, 13.165], [2.659, 5.777, 11.201], [1.591, 10.507, 6.785], [11.413, 8.633, 5.482], [4.856, 13.555, 2.527], [11.007, 2.502, 10.522], [7.974, 10.356, 4.469], [8.609, 2.885, 13.339], [7.518, 2.036, 0.96], [7.172, 6.946, 14.213], [11.782, 9.255, 11.488], [1.325, 9.039, 2.434], [8.028, 5.223, 12.696], [12.846, 3.301, 1.884], [13.335, 3.263, 5.275], [0.604, 12.457, 9.728], [3.345, 6.095, 0.864], [12.285, 8.69, 1.839], [4.361, 10.737, 4.306], [3.312, 7.698, 2.685], [10.568, 0.169, 1.518], [1.451, 11.336, 1.47], [5.44, 8.264, 13.048], [14.182, 1.173, 2.408], [10.72, 2.393, 2.643], [0.962, 13.884, 7.689], [8.613, 8.249, 1.316], [13.693, 12.275, 0.512], [9.275, 9.509, 6.33], [7.49, 1.975, 4.443], [12.146, 11.215, 8.17], [5.007, 3.049, 12.046], [5.106, 9.276, 2.479], [12.786, 10.115, 3.985], [7.898, 1.155, 11.659], [9.58, 6.325, 11.146], [3.256, 7.188, 13.11], [11.018, 2.531, 13.017]], "Sb": [[14.069, 14.134, 12.879], [8.469, 3.8, 2.757], [5.435, 10.499, 0.139], [10.694, 6.163, 4.594], [8.836, 8.541, 9.764], [12.648, 13.393, 2.72], [1.62, 4.091, 1.006], [3.905, 14.216, 0.057], [4.938, 2.492, 0.299], [13.457, 5.363, 3.591], [7.983, 13.86, 1.724], [2.775, 11.121, 13.618], [7.167, 8.058, 3.511], [5.422, 4.889, 7.904], [11.912, 10.316, 14.179], [10.635, 6.587, 1.724], [2.488, 12.587, 3.657], [1.026, 1.688, 4.708], [8.053, 11.98, 11.052], [12.82, 4.316, 7.674], [1.384, 1.12, 0.296], [2.251, 4.055, 3.731], [5.003, 0.968, 6.813], [3.158, 6.819, 5.245], [9.136, 10.801, 0.604], [3.655, 6.971, 8.975], [0.034, 5.99, 10.691], [5.928, 8.445, 10.416]], "Se": [[8.226, 7.622, 7.391], [7.324, 13.638, 12.995], [12.862, 3.746, 13.907], [5.513, 5.716, 5.431], [11.337, 1.923, 4.929], [9.83, 11.254, 3.273], [8.583, 14.324, 4.232], [1.805, 13.529, 11.488], [5.829, 1.443, 10.446], [2.709, 3.398, 11.521], [11.394, 6.969, 12.528], [11.1, 0.207, 13.564], [12.686, 12.116, 10.347], [6.265, 11.918, 5.151], [2.973, 12.557, 7.223], [6.036, 5.114, 11.364], [0.355, 8.724, 4.565], [8.53, 9.886, 12.442], [9.618, 0.584, 10.084], [3.933, 9.269, 6.212]], "Te": [[0.782, 5.855, 7.965], [9.607, 11.651, 7.784], [12.524, 8.623, 7.919], [14.415, 7.483, 0.724], [7.494, 2.317, 7.006], [5.498, 11.193, 10.023], [5.783, 5.414, 1.447], [4.863, 1.584, 3.902], [13.471, 12.475, 6.302], [3.277, 3.059, 7.611], [9.752, 4.456, 9.318], [13.222, 1.985, 9.215], [1.702, 9.985, 9.684]]}}, "run_times": ["melt and quench on a learned NEP in LAMMPS, and an anneal on PET-MAD-S 1.6, 6 runs (100 atoms): 1,169 to 2,449 s each on 4 vCPUs (AMD EPYC).", "r²SCAN+rVV10 relaxation in VASP, 6 runs (100 atoms): 470 to 2,065 s each on 16 vCPUs (AMD EPYC, Intel Xeon).", "r²SCAN response to a field in VASP, 2 runs (100 atoms): 2,005 to 2,971 s each on 16 vCPUs (AMD EPYC).", "r²SCAN+rVV10 force constants in VASP, 2 runs (100 atoms): 447 to 687 s each on 16 vCPUs (AMD EPYC, Intel Xeon).", "r²SCAN+rVV10 elastic constants in VASP, 6 runs (100 atoms): 681 to 1,031 s each on 16 vCPUs (AMD EPYC, Intel Xeon).", "HSE06 levels in VASP, 4 runs (100 atoms): 158 to 217 s each on 16 vCPUs (AMD EPYC).", "r²SCAN optical spectrum in VASP, 4 runs (100 atoms): 337 to 696 s each on 16 vCPUs (Intel Xeon).", "r²SCAN response to a field in VASP, with no result, 2 runs: 78 to 5,559 s each on 16 vCPUs (AMD EPYC)."]}